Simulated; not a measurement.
{"formula": "Hf5TiFe6", "space_group": "Immm", "property": "electric field gradients and quadrupole couplings", "method": {"name": "r²SCAN", "program": "dft", "known_error": "In our tests on 74 crystals, none a known magnet or with a U, 83 quadrupole couplings lay typically 10% from the measured ones, but small ones can be far off, and in four salts with nearly degenerate d orbitals Fe's Mössbauer splittings were mostly 1.6 to 3 times too large."}, "notes": ["The gradients are for atoms at rest. Vzz is the tensor's principal value of largest size. A coupling is the size of eQVzz/h, for the isotope's tabulated quadrupole moment Q (Stone, IAEA, INDC(NDS)-0833, 2021). A site's number counts its element's sites in the structure's order.", "Spin–orbit coupling is left out, which can move the gradients at and beside Hf. In our tests it moved some heavy elements' by next to nothing, and Bi's in Bi₂Se₃ by over half.", "The gradients are those of the magnetic state, whose order, uneven filling of the orbitals or slight distortion can give a site a gradient or an asymmetry that the structure's symmetry forbids. Where it makes a site's atoms differ, the largest is given. An NQR line leaves out the hyperfine field of that order, which would split it.", "The remaining notes are on the crystal's structure and ground state.", "r²SCAN puts the magnetic metals Cr, Fe and Co too low in energy beside many of their compounds, so one that has been made can seem unstable, most of all where that element is among its competing phases."], "caution": "Some of these results are doubtful; see the notes after them.", "structure": {"cell": {"a": 4.4, "b": 6.177, "c": 13.203}, "sites": [["Hf", "2a", 0, 0, 0], ["Hf", "4i", 0, 0, 0.336], ["Hf", "4j", 0.5, 0, 0.1673], ["Ti", "2d", 0.5, 0, 0.5], ["Fe", "4h", 0, 0.2447, 0.5], ["Fe", "8l", 0, 0.2531, 0.1641]], "relaxed_in": "r²SCAN", "starting_structure": "a calculated one from the Alexandria database"}, "values": {"sites": {"Hf1": {"Vzz_1e21_V_per_m2": null}, "Hf2": {"Vzz_1e21_V_per_m2": 1.92, "asymmetry": 0.51, "isotope": "177Hf", "quadrupole_coupling_size_MHz": 156, "highest_NQR_line_MHz": 32.6}, "Hf3": {"Vzz_1e21_V_per_m2": 1.13, "asymmetry": 0.02, "isotope": "177Hf", "quadrupole_coupling_size_MHz": 91.8, "highest_NQR_line_MHz": 19.7}, "Ti": {"Vzz_1e21_V_per_m2": 0.24, "asymmetry": 0.92, "Vzz_axis": "along b", "isotope": "49Ti", "quadrupole_coupling_size_MHz": 1.43, "highest_NQR_line_MHz": 0.28}, "Fe1": {"Vzz_1e21_V_per_m2": -0.07, "asymmetry": 0.45}, "Fe2": {"Vzz_1e21_V_per_m2": -0.41, "asymmetry": 0.23}}}, "ground_state": {"method": "r²SCAN", "program": "dft", "energy_above_hull_meV_per_atom": 73, "magnetic_order": "antiferromagnetic"}, "notes_on_the_results": {"notes": ["In 10²¹ V/m², Vzz comes out as −0.55 (asymmetry 0.95) at Hf1. That isn't given as a value, since it changes much with the k-points.", "At Ti, a coarser mesh of k-points changes the gradient by 24%.", "At Hf2, Hf3, Fe1 and Fe2, a coarser mesh of k-points may change the gradient by up to a quarter, or by 0.04 × 10²¹ V/m² where it is small.", "Where the asymmetry is near 1, Vzz's sign and axis say little.", "The remaining notes are on the crystal's structure and ground state.", "DFT often gives a metal weak moments that the real one lacks, so this one's may not be real."]}, "run_times": {"this_property": ["r²SCAN single point with electric field gradients, 2 runs (24 atoms, spin-polarised): 4.5 min (252 k-points) and 6.0 min (528 k-points) on 16 vCPUs (Intel Xeon)."]}}